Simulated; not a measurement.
{"formula": "CuBSe2", "space_group": "I-42d", "property": "point defect", "of": {"defect": "Si on B's site"}, "method": {"name": "HSE06 supercell at one k-point, with the atoms held where r²SCAN left them after a search in PBEsol, and corrected for its size", "program": "VASP 6.6.1, with our DFT code for the band gap and the permittivities, our DFT code for the step to the valence-band top, and pydefect 0.10.1 for the correction", "known_error": "Twenty donors' levels were 0.13 eV from measured ones on average, but the eight deeper than 0.1 eV were 0.3 off and the worst 1.2. Any check of this hybrid's levels against measurement, here or in the notes, used r²SCAN's step from the supercell's highest filled level to the valence-band top. None was repeated with the hybrid's own step, which is used here. That step is calculated in our DFT code, and is taken to be the same in VASP."}, "notes": ["Only the nearest neighbours are listed, so longer bonds may be left out.", "The remaining notes are on the crystal's structure and ground state.", "r²SCAN puts Cu's and Ag's filled d levels too high, so such a compound's gap is typically 0.6 to 1.1 eV too narrow, and can close."], "values": {"host_band_gap_eV": 2.39, "stable_charges": [1, -1], "transition_levels": [{"charges": "+1/-1", "above_valence_band_eV": 1.59, "below_conduction_band_eV": 0.8}]}, "structure": {"cell": {"a": 5.287, "c": 9.67}, "sites": [["Cu", "4a", 0, 0, 0], ["B", "4b", 0, 0, 0.5], ["Se", "8d", 0.2963, 0.25, 0.125]], "relaxed_in": "r²SCAN", "starting_structure": "a calculated one from the Materials Project"}, "ground_state": {"method": "r²SCAN", "program": "our DFT code", "energy_above_hull_meV_per_atom": 42, "magnetic_order": "none"}, "notes_on_the_results": {"notes": ["Charges from +1 to −3 were calculated, in a supercell of 48 atoms whose images lie 9.7 Å apart. There, at one mean-value k-point, away from Γ, VASP relaxed 18 defect structures with PBEsol, and then, with r²SCAN, the best at each charge that the defect held. A relaxation stops, often at its first step in the second functional, once it is predicted to gain under 4 meV more in the first or 8 meV in the second, and that gain is counted. One that runs out of steps may have up to 50 meV left. The size correction (after Kumagai and Oba) uses a static permittivity of 9.9.", "VASP then ran HSE06 on four of the defect's structures and on the perfect cell, with the atoms held. Those are the states that were stable in r²SCAN or might become so, and the hybrid hasn't tested any other charge. The valence-band top is the perfect cell's highest level, moved by HSE06's own step from its k-point to the true top, and the gap of 2.4 eV is HSE06's by our DFT code. The step from the perfect cell's highest filled level to the valence-band top is 0.47 eV, by two HSE06 runs in our DFT code on r²SCAN's structures: the perfect supercell at its one k-point, and the crystal's own cell on a k-mesh. Having only one k-point shifts that level, usually downwards through the exact exchange, and counting the step from it cancels that error.", "As the Fermi level rises through the gap, the defect's charge goes from +1 to −1. (+1/−1) lies 1.59 eV above the valence-band top and 0.80 eV below the conduction-band bottom. It takes more than one electron at once (negative U), and there the charge 0 lies 0.44 eV higher.", "Counting from the valence-band top, the study from r²SCAN's energies, in the same gap, has (+1/−1) at 1.60 eV.", "At a charge of +1, it has 4 Se at 2.27 Å, where B had 4 Se at 2.09 Å. At a charge of −1, it has 3 Se at 2.36 to 2.40 Å and 2 Cu at 2.37 to 2.46 Å, where B had 4 Se at 2.09 Å, and lies 1.6 Å off the site."]}, "run_times": {"this_property": ["Our DFT code, r²SCAN single point (8 atoms, 75 k-points): 4 s on 4 vCPUs (AMD EPYC).", "Our DFT code, HSE06 single point with band energies (8 atoms, 75 k-points, bands at 2 k-points): 17 s on 16 vCPUs (AMD EPYC).", "Our DFT code, r²SCAN single point with band energies (8 atoms, 147 k-points, bands at 4 k-points): 13 s on 4 vCPUs (AMD EPYC).", "Our DFT code, r²SCAN DFPT Γ-point phonons, permittivity and Born charges with their ground state (8 atoms, 5×5×5 k-mesh, 5×5×5 k-mesh for the density and further k-points of its own for the field's response): 31 s on 16 vCPUs (Intel Xeon).", "pydefect, finite-size charge corrections, 26 runs: 2 to 3 s each on 4 vCPUs (Intel Xeon), summing to 53 s.", "Our DFT code, HSE06 single point of the perfect supercell for the step to the valence-band top (48 atoms, 1 k-point): 12 s on 16 vCPUs (Intel Xeon).", "Our DFT code, HSE06 single point with band edges for the step to the valence-band top (8 atoms, 180 k-points): 16 s on 16 vCPUs (Intel Xeon).", "Its runs, timed or not, include those on the perfect crystal, and the semilocal search for the defect's structures."]}}